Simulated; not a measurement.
{"formula": "V12Al3As", "space_group": "Pmmm", "property": "orbital make-up of the electronic states", "method": {"name": "r²SCAN, with Löwdin's projections of the states", "program": "our DFT code", "known_error": "In our tests on 61 crystals, our DFT code and VASP agreed within 0.05 eV on a centre and 1 point on a share nine times in ten, but another choice of orbitals often changes a share by 10 to 60% of itself, and typically moves a centre by 0.1 eV, or by 0.3 for an early metal's d and 0.7 for a metal's p."}, "notes": ["Our DFT code projects the states on free atoms' orbitals, made orthogonal by Löwdin's method, and our own script averages over energy, so counts and shares are approximate.", "A shell's centre is the mean energy of the middle 80% of its filled states, over all its element's atoms, and its marks are the means around their 10% and 90% points. Its count includes its share of the bonds, so a formally empty shell has one too.", "Energies are from the Fermi level, and states are counted down to −17 eV. A shell may have gaps between its marks, so its centre is a mean and needn't be a level. Weight in a distant band can pull a mark far out, and the centre too.", "Densities of states are of both spins, and are converged to about 5%, except beside narrow peaks and in dips. Those at the Fermi level are averaged over about 0.1 eV, so beside a steep edge they take in its tail.", "The rest of the states lies in shells that aren't named, such as most elements' outer s, or in no orbital, as between the atoms. Most metals' empty p shells aren't projected on, so their neighbours' counts and shares take in part of that weight.", "The remaining notes are on the crystal's structure and ground state.", "r²SCAN can give a metal moments that are too large, or that the real one lacks, and can choose the wrong order."], "caution": "The crystal's structure or ground state is in some doubt; see the notes after the results.", "values": {"filled_shells": {"V 3d": {"electrons_per_atom": 4.0, "centre_eV": -1.44, "lower_mark_eV": -3.5, "upper_mark_eV": -0.3}, "Al 3p": {"electrons_per_atom": 2.6, "centre_eV": -2.57, "lower_mark_eV": -4.7, "upper_mark_eV": -0.8}, "As 4s": {"electrons_per_atom": 1.5, "centre_eV": -12.5, "lower_mark_eV": -12.7, "upper_mark_eV": -9.6}, "As 4p": {"electrons_per_atom": 3.8, "centre_eV": -4.74, "lower_mark_eV": -6.0, "upper_mark_eV": -2.2}}, "states_at_the_fermi_level_per_eV_per_atom": 1.2, "mean_states_per_eV_per_atom_in_ranges_from_the_fermi_level": {"−1.5 to 0 eV": 1.26, "−0.3 to 0 eV": 1.38, "0 to 0.3 eV": 1.08, "0 to 1.5 eV": 0.71}, "shares_at_the_fermi_level_percent": {"V 3d": 85, "Al 3p": 5, "As 4p": 1, "the rest": 9}, "states_at_the_fermi_level_per_eV_per_atom_of_its_element": {"V 3d": 1.37, "Al 3p": 0.34, "As 4s": 0.017, "As 4p": 0.12}}, "structure": {"cell": {"a": 4.793, "b": 4.772, "c": 9.563}, "sites": [["V", "2m", 0, 0.2522, 0], ["V", "2n", 0, 0.2534, 0.5], ["V", "2s", 0.5, 0, 0.1265], ["V", "2s", 0.5, 0, 0.3748], ["V", "4x", 0.2514, 0.5, 0.2542], ["Al", "1f", 0.5, 0.5, 0], ["Al", "2q", 0, 0, 0.252], ["As", "1h", 0.5, 0.5, 0.5]], "relaxed_in": "r²SCAN", "starting_structure": "a calculated one from the Alexandria database"}, "ground_state": {"method": "r²SCAN", "program": "our DFT code", "energy_above_hull_meV_per_atom": 80, "magnetic_order": "antiferromagnetic", "kind_of_order_is_decided_in_this_method": false}, "notes_on_the_results": {"notes": ["Within 1.5 eV of the Fermi level the density of states, per eV and atom and averaged over about 0.1 eV, is highest (1.63) at −1.40 eV. It stays above half of that from −2.23 to +0.33 eV, which reaches beyond those 1.5 eV. Within 1.5 eV of the Fermi level it is lowest (0.44) at +0.55 eV.", "The remaining notes are on the crystal's structure and ground state.", "The magnetic order is undecided, since the lowest states are too close to rank with confidence.", "In its magnetic order, a distortion shifts atoms by up to 0.02 Å, which is averaged out in the structure that is given."]}, "run_times": {"this_property": ["Our DFT code, r²SCAN single point with density of states (32 atoms, 128 k-points, 686-point k-mesh for the density of states, spin-polarised): 7.1 min on 16 vCPUs (AMD EPYC)."]}}